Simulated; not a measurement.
{"formula": "Pd3Si", "space_group": "C2/m", "property": "electric field gradients and quadrupole couplings", "method": {"name": "r²SCAN", "program": "our DFT code", "known_error": "In our tests on 74 crystals, 83 quadrupole couplings of various elements lay typically 10% from the measured ones, and within 25% four times in five, though small ones can be far off."}, "notes": ["The gradients are for atoms at rest. Vzz is the tensor's principal value of largest size. A coupling is the size of eQVzz/h, for the isotope's tabulated quadrupole moment Q (Stone, IAEA, INDC(NDS)-0833, 2021). A site's number counts its element's sites in the structure's order."], "caution": "Some of these results are doubtful; see the notes after them.", "values": {"sites": {"Pd1": {"Vzz_1e21_V_per_m2": -7.81, "asymmetry": 0.91, "Vzz_axis": "at 81° to its shortest bond (to Si)", "isotope": "105Pd", "quadrupole_coupling_size_MHz": 125, "highest_NQR_line_MHz": 33.5}, "Pd2": {"Vzz_1e21_V_per_m2": -7.7, "asymmetry": 0.07, "Vzz_axis": "at 86° to its shortest bond (to Si)", "isotope": "105Pd", "quadrupole_coupling_size_MHz": 123, "highest_NQR_line_MHz": 36.8}, "Pd3": {"Vzz_1e21_V_per_m2": -8.04, "asymmetry": 0.82, "Vzz_axis": "along b", "isotope": "105Pd", "quadrupole_coupling_size_MHz": 128, "highest_NQR_line_MHz": 35.0}, "Si": {"Vzz_1e21_V_per_m2": -1.92, "asymmetry": 0.02}}}, "structure": {"cell": {"a": 7.687, "b": 7.742, "c": 5.401, "beta": 133.98}, "sites": [["Pd", "4g", 0, 0.1842, 0], ["Pd", "4h", 0, 0.2759, 0.5], ["Pd", "4i", 0.2867, 0, 0.6348], ["Si", "4i", 0.2787, 0, 0.0586]], "relaxed_in": "r²SCAN", "starting_structure": "a calculated one from the Alexandria database"}, "ground_state": {"method": "r²SCAN", "program": "our DFT code", "energy_above_hull_meV_per_atom": 72, "magnetic_order": "none"}, "notes_on_the_results": {"notes": ["By Löwdin's projections, Pd1's d orbitals hold 9.32 electrons, and dxy + dx²−y² − (dxz + dyz)/2 − dz² is −0.13, with z along the axis of Vzz; Pd2's d orbitals hold 9.32 electrons, and dxy + dx²−y² − (dxz + dyz)/2 − dz² is −0.11, with z along the axis of Vzz; Pd3's d orbitals hold 9.32 electrons, and dxy + dx²−y² − (dxz + dyz)/2 − dz² is −0.14, with z along the axis of Vzz. These counts move charge from anions to cations, so they compare only between sites with like neighbours, and to about 0.03 electron. A positive imbalance makes Vzz more positive, but uneven p orbitals, which aren't counted, often outweigh it.", "The gradient at Pd1, Pd2 and Pd3 is what is left of large parts that cancel. In our repeats of gradients over 0.3 × 10²¹ V/m² that passed our other checks, our DFT code's and VASP's sizes differed by over a quarter at 3 of 36 sites of Pd and 12 of 55 of Pt.", "At Si, a coarser mesh of k-points may change the gradient by up to a quarter, or by 0.04 × 10²¹ V/m² where it is small.", "Where the asymmetry is near 1, Vzz's sign and axis say little.", "The remaining notes are on the crystal's structure and ground state.", "The crystal lies 72 meV per atom above another structure of this formula, one from the Materials Project in space group Pnma."]}, "run_times": {"this_property": ["Our DFT code, r²SCAN single point with electric field gradients, 2 runs (8 atoms): 20 s (12×12×12 k-mesh) and 31 s (15×15×15 k-mesh) on 16 vCPUs (AMD EPYC).", "Our DFT code, r²SCAN single point (8 atoms, 9×9×9 k-mesh): 15 s on 16 vCPUs (AMD EPYC).", "Together these used 18 vCPU-minutes."]}}